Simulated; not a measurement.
{"material": "amorphous Ni₅₄Co₂₇Zr₁₉", "nominal_atomic_percent": {"Co": 27.0, "Ni": 54.0, "Zr": 19.0}, "how_its_cells_were_made": "The learned potential PET-OMat-S 1.0 cooled 6 melts of about 100 atoms (starting temperature 1700 to 2000 K) at 14 to 15 K/ps, with its pressure corrected to DFT's, to 45% of their starting temperature, and then to 300 K in a few ps. VASP, in r²SCAN at one k-point, with collinear spin from a ferromagnetic start, then relaxed each glass's atoms and volume at 0 K. So fast a quench leaves more disorder than a real glass has, and the composition may really crystallise or unmix.", "cell": "Number 4 of 6. One cell's values scatter about the glass's.", "atoms_in_the_cell": {"Co": 28, "Ni": 55, "Zr": 19}, "structure": {"method": "A learned potential's quench, relaxed in r²SCAN by VASP.", "cubic_cell_side_angstrom": 10.909, "positions_angstrom": {"Co": [[1.7, 6.87, 5.59], [6.36, 3.13, 10.41], [6.83, 5.23, 6.35], [5.02, 3.79, 3.8], [3.01, 5.19, 4.39], [1.26, 9.19, 4.69], [10.53, 6.73, 6.77], [7.54, 7.18, 1.09], [8.96, 4.78, 7.36], [9.68, 2.64, 7.05], [1.48, 6.64, 2.98], [4.67, 4.28, 5.94], [5.3, 7.85, 1.42], [10.71, 7.38, 4.35], [5.09, 2.0, 5.28], [8.54, 10.67, 10.14], [10.62, 9.37, 10.52], [10.27, 2.25, 4.82], [6.31, 9.83, 10.84], [10.64, 7.38, 9.03], [3.03, 7.6, 1.49], [1.31, 4.37, 2.82], [6.59, 0.97, 9.49], [1.05, 5.48, 9.97], [2.82, 8.82, 6.4], [4.52, 10.77, 9.38], [0.39, 4.9, 7.85], [8.43, 7.08, 7.72]], "Ni": [[6.02, 7.66, 10.05], [4.77, 4.51, 8.25], [3.02, 10.73, 4.37], [4.23, 5.77, 2.43], [2.31, 5.36, 0.96], [0.31, 2.36, 2.53], [8.86, 5.99, 5.22], [10.9, 0.5, 0.93], [3.9, 8.98, 10.71], [7.71, 9.85, 4.29], [6.08, 10.24, 2.29], [5.36, 10.47, 4.44], [3.5, 2.61, 7.06], [8.28, 3.63, 5.25], [8.56, 7.62, 3.38], [2.4, 4.74, 6.68], [8.4, 0.8, 8.02], [9.56, 5.37, 9.73], [1.09, 2.62, 7.07], [5.23, 8.69, 6.0], [7.11, 7.5, 5.59], [4.34, 8.57, 8.28], [2.47, 1.23, 8.71], [10.82, 3.32, 9.46], [2.2, 10.89, 10.88], [3.77, 9.99, 2.04], [1.87, 6.94, 7.99], [9.58, 9.42, 8.25], [9.13, 8.48, 5.84], [8.18, 4.72, 0.86], [5.91, 6.9, 7.67], [0.45, 8.87, 6.82], [9.89, 5.54, 2.98], [4.13, 3.97, 10.75], [10.65, 4.34, 0.92], [9.09, 3.34, 2.96], [4.57, 2.28, 9.1], [6.13, 3.23, 1.8], [1.59, 7.71, 10.63], [0.72, 0.46, 4.01], [4.55, 1.39, 3.1], [6.85, 0.25, 6.14], [5.27, 6.2, 4.68], [6.22, 8.17, 3.51], [10.02, 9.51, 3.74], [5.84, 5.49, 0.72], [1.57, 0.25, 6.45], [8.48, 3.03, 9.14], [2.45, 3.78, 8.91], [3.87, 6.6, 6.65], [8.5, 8.12, 10.05], [9.49, 0.8, 2.97], [3.44, 3.45, 2.14], [7.03, 1.01, 1.0], [2.28, 1.04, 2.22]], "Zr": [[7.21, 1.6, 3.72], [3.65, 8.08, 3.98], [7.14, 5.37, 3.21], [6.95, 9.38, 8.05], [3.78, 6.37, 9.75], [1.22, 9.42, 2.03], [10.83, 0.82, 9.0], [2.45, 2.43, 4.63], [4.51, 1.28, 0.61], [4.24, 0.14, 6.88], [6.64, 2.67, 7.29], [0.13, 4.58, 5.15], [1.97, 9.47, 8.8], [9.7, 0.04, 5.91], [9.07, 2.27, 0.6], [8.53, 9.66, 1.63], [1.68, 2.67, 0.24], [7.07, 5.39, 9.35], [10.26, 6.93, 0.95]]}}, "density": {"method": "The volume that VASP's r²SCAN gave after the learned potential's quench.", "known_error": "Against 31 measured amorphous metals it was 3% high on average, and its root-mean-square error in a change was 9%.", "g_per_cm3": 8.46}}